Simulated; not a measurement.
{"formula": "Y6Pd2Ag", "space_group": "Immm", "property": "optical response and colour of a metal", "method": {"name": "r²SCAN", "program": "dft", "known_error": "In our tests on 21 metals, its reflectance near 633 nm missed the measured one by 4 percentage points in the median, but by 19 to 28 in copper, TiN and AuAl₂, and in an earlier test by 38 in VN."}, "notes": ["The spectrum is that of independent particles, without local fields or spin–orbit coupling. The free electrons' damping isn't calculated, but taken as 0.1 eV. The transitions between bands are smeared by 0.1 eV, and their lifetimes, which would smooth peaks and dips, are left out.", "A reflectance is a flat surface's at normal incidence, and the colour is that of its mirror reflection in daylight. They and ε are means over polarisations. The film is free-standing and has that mean ε, and the sunlight is AM1.5G. The sphere is far smaller than the wavelength, and a value for a range is a mean over photon energy.", "The lowest plasmon is taken as the first energy at which ε₁ rises through zero with an ε₂ under 2, or under 5 if that zero is sharp. The strongest peak of energy loss can lie far higher. Over 8 eV ε₁ often grazes zero, so the plasmon can be many eV wide, and another zero could have counted. Its energy hasn't been tested against measurement."], "structure": {"cell": {"a": 9.47, "b": 9.743, "c": 10.259}, "sites": [["Y", "8l", 0, 0.31, 0.2391], ["Y", "8m", 0.1992, 0, 0.1705], ["Y", "8n", 0.2852, 0.321, 0], ["Pd", "4g", 0, 0.1579, 0], ["Pd", "4i", 0, 0, 0.3674], ["Ag", "2b", 0, 0.5, 0.5], ["Ag", "2d", 0.5, 0, 0.5]], "relaxed_in": "r²SCAN", "starting_structure": "a calculated one from the Alexandria database"}, "values": {"unscreened_plasma_energy_of_free_electrons_eV": 1.38, "least_unscreened_plasma_energy_over_polarisations_eV": 1.13, "polarisation_of_plasmon_and_onset": "along a", "lowest_plasmon_eV": 11.26, "interband_onset_eV": null, "reflectance_percent": {"450 nm": 54, "550 nm": 57, "633 nm": 56, "650 nm": 57}, "permittivity_at_633_nm": {"ε1": -3.8, "ε2": 18}, "interband_ε2": {"0.5 eV": 57, "0.75 eV": 48, "1 eV": 41, "1.25 eV": 32, "1.5 eV": 24, "2 eV": 18, "3 eV": 7.1, "5 eV": 5.7}, "plasmonic_quality_−ε1/ε2_at_633_nm": 0.21, "colour_CIELAB": {"L*": 80, "a*": -2, "b*": 3, "C*": 3}, "sunlight_absorbed_by_an_opaque_piece_percent": 42, "daylight_through_a_10_nm_film_percent": 28, "width_of_hyperbolic_range_eV": 0.0, "absorption_of_a_small_sphere_in_water_um2_per_um3": {"400 to 700 nm": 24, "700 to 1350 nm": 5.3}, "mean_interband_ε2_from_800_to_2500_nm": 39}, "ground_state": {"method": "r²SCAN", "program": "dft", "energy_above_hull_meV_per_atom": 20, "magnetic_order": "none"}, "notes_on_the_results": {"notes": ["The free electrons' plasma energy is 1.38 eV (1.7 along a, 1.1 along b and 1.2 along c). The plasmon is given for light polarised along a, where the crystal conducts best. That polarisation's ε₁ first rises through zero at 0.41 eV, but with an ε₂ of 64 that is too damped to count as a plasmon. The lowest zero that is sharp, or has little loss, is the plasmon at 11.26 eV.", "For light polarised along a, the ε₂ of the transitions between bands is already over 1 at 0.3 eV, the lowest energy that is looked at, so no onset is given. A clear window, in which it stays under 1 just above the plasmon, is looked for only where the plasmon lies under 5 eV.", "At 633 nm, depending on the polarisation, it reflects 56% along a, 51% along b and 61% along c, a contrast of 10 points.", "The absorption of a small sphere of it in water has no strong, clear peak between 0.5 and 5 eV, but rises to 79 μm² per μm³ by 5 eV. The sphere's plasmon needs ε₁ near −3.5 and a small ε₂.", "From 3.76 eV to 4.09 eV, ε₁ is negative for one polarisation and positive for another, and that is the widest of several such stretches. But to count as hyperbolic it has to be larger in size than ε₂ in both, and no such range is 0.05 eV wide. Within that stretch it comes nearest at 3.90 eV, where ε is 0.82 + 6.5i along a, −0.74 + 5.7i along b and 0.09 + 5.7i along c."]}, "run_times": {"this_property": ["r²SCAN single point with independent-particle optics (18 atoms, 5×5×5 k-mesh, 332 bands, k·p interpolation between the k-points): 65 s on 16 vCPUs (AMD EPYC)."]}}